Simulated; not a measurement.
{"formula": "LaAtBr", "space_group": "Cmcm", "property": "band gap", "method": {"name": "HSE06, without phonons or spin–orbit coupling, but for the values that name the coupling", "program": "dft", "known_error": "In our tests HSE06 closed several narrow gaps, of up to 0.3 eV, and an optical one of 0.75 eV. A zero can also be false where the real crystal has a lower symmetry."}, "notes": ["The calculation keeps the crystal's symmetry, so it could miss a gap that needs orbitals or charges to order, or atoms to pair.", "The remaining notes are on the crystal's structure and ground state.", "Nearly all the compounds of At from which the hull is built are copies of like elements' compounds, so a missing competing phase is likelier than usual.", "Spin–orbit coupling, left out unless a result names it, is strong in At. In our r²SCAN tests it raised four astatides' formation energies by 0.2 eV per At atom, lowered KAtF₄'s by as much, and narrowed the astatides' gaps by up to 0.9 eV."], "values": {"band_gap_eV": 0.0, "band_gap_with_spin_orbit_eV": 0.0}, "structure": {"cell": {"a": 5.417, "b": 14.424, "c": 5.45}, "sites": [["La", "4c", 0, 0.2498, 0.25], ["At", "4c", 0, 0.6043, 0.25], ["Br", "4c", 0, 0.8634, 0.25]], "relaxed_in": "r²SCAN+rVV10", "starting_structure": "a guess, made by putting other elements into another crystal's structure, with its cell estimated from like compounds, by learned potentials and a fit to DFT's volumes"}, "ground_state": {"method": "r²SCAN+rVV10", "program": "dft", "energy_above_hull_meV_per_atom": 32, "band_gap_eV": 0.0, "band_gap_with_spin_orbit_eV": 0.0, "magnetic_order": "none"}, "notes_on_the_results": {"notes": ["When HSE06 is made self-consistent with spin–orbit coupling, there is still no gap.", "The remaining notes are on the crystal's structure and ground state.", "The crystal's relaxation began in space group P2_1/m with 6 atoms in the primitive cell, and ended within 0.03 Å of the higher symmetry of space group Cmcm."]}, "run_times": {"this_property": ["HSE06 single point with band energies (6 atoms, 80 k-points, bands at 7 k-points): 51 s on 16 vCPUs (Intel Xeon).", "r²SCAN+SOC single point with band energies (6 atoms, 150 k-points, with a search for the band edges over many further k-points): 6.0 min on 16 vCPUs (Intel Xeon).", "HSE06+SOC single point with band energies (6 atoms, 80 k-points, bands at 3 k-points): 51 min on 16 vCPUs (Intel Xeon).", "r²SCAN single point, 2 runs (6 atoms): 12 s (54 k-points) and 60 s (420 k-points) on 4 vCPUs (Intel Xeon).", "r²SCAN single point with band energies (6 atoms, 216 k-points, bands at 304 k-points): 24 s on 16 vCPUs (Intel Xeon).", "Together these used 16 vCPU-hours."]}}